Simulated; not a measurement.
{"formula": "Na2HoTmS4", "space_group": "P2/m", "property": "refractive index and optical absorption", "method": {"name": "r²SCAN by independent particles, moved to HSE06's gap, without excitons, local fields, phonons or spin–orbit coupling", "program": "our DFT code", "known_error": "We have no test with 4f electrons held in the core, and in our tests on 54 other crystals with direct gaps over 1.2 eV, it missed the refractive index measured below the gap by 3% on average."}, "notes": ["The 4f electrons of Ho and Tm are held in the core, so every transition from or to them is missing, and the real crystal can absorb light below these onsets.", "The onsets share the error of HSE06's gap. In our tests on six semiconductors with 4f electrons in the core, HSE06's gap was narrower than the measured one, mostly an edge of absorption, by 0.35 eV on average and by up to 0.6.", "The remaining notes are on the crystal's structure and ground state.", "Ho and Tm are calculated as trivalent, with their 4f electrons held in the core, so those moments and levels are left out. Their PAW files are pslibrary's, regenerated with an added f projector that was set by agreement with VASP.", "Tm's empty 4f level may really lie below the conduction band, and narrow the gap.", "The gap in r²SCAN is usually too narrow, unless a real 4f level lies inside it."], "structure": {"cell": {"a": 6.809, "b": 3.931, "c": 6.986, "beta": 108.96}, "sites": [["Na", "1a", 0, 0, 0], ["Na", "1e", 0.5, 0.5, 0], ["Ho", "1f", 0, 0.5, 0.5], ["Tm", "1g", 0.5, 0, 0.5], ["S", "2m", 0.2443, 0, 0.7268], ["S", "2n", 0.2601, 0.5, 0.2742]], "relaxed_in": "r²SCAN", "starting_structure": "a calculated one from the Alexandria database"}, "values": {"refractive_index_at_long_wavelengths": 2.21, "electronic_permittivity": 4.89, "refractive_index_at_589_nm": 2.31, "refractive_index_at_589_nm_by_polarisation": {"perpendicular to the ab plane": 2.22, "along b": 2.36, "along a": 2.36}, "birefringence_at_long_wavelengths": 0.112, "birefringence_at_589_nm": 0.139, "abbe_number": 16, "onset_of_direct_absorption_at_1_per_μm_eV": 4.09, "onset_above_band_gap_eV": 0.85, "onset_of_direct_absorption_at_10_per_μm_eV": 4.16, "direct_absorption_at_589_nm_per_μm": 0, "efficiency_of_an_ideal_solar_cell_0.5_μm_thick_by_direct_absorption_percent": 0.0}, "ground_state": {"method": "r²SCAN", "program": "our DFT code", "energy_above_hull_meV_per_atom": 0, "magnetic_order_without_4f_moments": "none"}, "notes_on_the_results": {"notes": ["Every transition is moved up by 0.54 eV, which makes the least direct gap 3.25 eV, as in HSE06. That is also its band gap, to within 0.02 eV.", "The transition across r²SCAN's least direct gap, at Γ, is forbidden or nearly so: its Kane energy 2|p|²/m is under 0.01 eV. The first transition at that point whose mean Kane energy is 1 eV or more lies 0.90 eV higher.", "Direct absorption that is under 1 per μm, but can still matter in a thick piece, begins at the least direct gap of 3.25 eV.", "The polarisations' onsets lie close together: their spread, from where one reaches 1 per μm to where all do, is 0.04 eV.", "Up to 10 eV, the mean ε₂, smoothed by 0.1 eV, has peaks of 9.0 at 4.7 eV and 9.6 at 7.4 eV."]}, "run_times": {"this_property": ["Our DFT code, HSE06 single point with band energies (8 atoms, 54 k-points, bands at 4 k-points): 81 s on 16 vCPUs (Intel Xeon).", "Our DFT code, r²SCAN single point with independent-particle optics (8 atoms, 96 k-points, 24-point k-mesh for the optics, 76 bands, k·p interpolation between the k-points): 86 s on 4 vCPUs (Intel Xeon).", "Our DFT code, r²SCAN single point with independent-particle optics (8 atoms, 96 k-points, 1 k-point for the optics, 26 empty bands): 23 s on 4 vCPUs (Intel Xeon).", "Together these used 29 vCPU-minutes."]}}